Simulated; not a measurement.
{"formula": "Sn4AsTe2S", "space_group": "P2/m", "property": "orbital make-up of the electronic states", "method": {"name": "r²SCAN+rVV10, with Löwdin's projections of the states", "program": "our DFT code", "known_error": "In our tests on 61 crystals, our DFT code and VASP agreed within 0.05 eV on a centre and 1 point on a share nine times in ten, but another choice of orbitals often changes a share by 10 to 60% of itself, and typically moves a centre by 0.1 eV, or by 0.3 for an early metal's d and 0.7 for a metal's p."}, "notes": ["Our DFT code projects the states on free atoms' orbitals, made orthogonal by Löwdin's method, and our own script averages over energy, so counts and shares are approximate.", "A shell's centre is the mean energy of the middle 80% of its filled states, over all its element's atoms, and its marks are the means around their 10% and 90% points. Its count includes its share of the bonds, so a formally empty shell has one too.", "Energies are from the Fermi level, and states are counted down to −17 eV. A shell may have gaps between its marks, so its centre is a mean and needn't be a level. Weight in a distant band can pull a mark far out, and the centre too.", "Densities of states are of both spins, and are converged to about 5%, except beside narrow peaks and in dips. Those at the Fermi level are averaged over about 0.1 eV, so beside a steep edge they take in its tail.", "The rest of the states lies in shells that aren't named, such as most elements' outer s, or in no orbital, as between the atoms.", "These states are calculated without spin–orbit coupling, which would split Sn 5p and Te 5p."], "structure": {"cell": {"a": 7.368, "b": 4.217, "c": 7.446, "beta": 109.12}, "sites": [["Sn", "2m", 0.2585, 0, 0.7763], ["Sn", "2n", 0.2383, 0.5, 0.223], ["As", "1a", 0, 0, 0], ["Te", "1f", 0, 0.5, 0.5], ["Te", "1g", 0.5, 0, 0.5], ["S", "1e", 0.5, 0.5, 0]], "relaxed_in": "r²SCAN+rVV10", "starting_structure": "a calculated one from the Alexandria database"}, "values": {"filled_shells": {"Sn 5s": {"electrons_per_atom": 1.8, "centre_eV": -6.24, "lower_mark_eV": -9.7, "upper_mark_eV": -1.0}, "Sn 5p": {"electrons_per_atom": 1.9, "centre_eV": null, "lower_mark_eV": null, "upper_mark_eV": -1.0}, "As 4s": {"electrons_per_atom": 1.7, "centre_eV": -10.73, "lower_mark_eV": -12.1, "upper_mark_eV": -5.2}, "As 4p": {"electrons_per_atom": 3.6, "centre_eV": -3.13, "lower_mark_eV": -7.4, "upper_mark_eV": -0.6}, "Te 5s": {"electrons_per_atom": 1.8, "centre_eV": -11.44, "lower_mark_eV": -12.4, "upper_mark_eV": -7.2}, "Te 5p": {"electrons_per_atom": 4.3, "centre_eV": -2.99, "lower_mark_eV": -6.6, "upper_mark_eV": -0.9}, "S 3p": {"electrons_per_atom": 4.6, "centre_eV": -3.6, "lower_mark_eV": -6.8, "upper_mark_eV": -1.3}}, "states_at_the_fermi_level_per_eV_per_atom": 0.33, "mean_states_per_eV_per_atom_in_ranges_from_the_fermi_level": {"−1.5 to 0 eV": 0.44, "−0.3 to 0 eV": 0.46, "0 to 0.3 eV": 0.3, "0 to 1.5 eV": 0.26}, "shares_at_the_fermi_level_percent": {"Sn 5p": 24, "Sn 5s": 23, "Te 5p": 23, "As 4p": 18, "S 3p": 7, "Te 5s": 1, "As 4s": 1, "the rest": 3}, "states_at_the_fermi_level_per_eV_per_atom_of_its_element": {"Sn 5s": 0.15, "Sn 5p": 0.16, "As 4s": 0.025, "As 4p": 0.48, "Te 5s": 0.017, "Te 5p": 0.31, "S 3p": 0.18}}, "ground_state": {"method": "r²SCAN+rVV10", "program": "our DFT code", "energy_above_hull_meV_per_atom": 59, "magnetic_order": "none"}, "notes_on_the_results": {"notes": ["Part of Sn 5p lies far down, among the s bands, which pull its lower mark down to −11.7 eV, and can pull its centre too, which comes out at −4.15 eV, so neither is given as a value.", "Within 1.5 eV of the Fermi level the density of states, per eV and atom and averaged over about 0.1 eV, is highest (0.68) at +1.40 eV. Within 1.5 eV of the Fermi level it is lowest (0.029) at +0.65 eV."]}, "run_times": {"this_property": ["Our DFT code, r²SCAN+rVV10 single point with density of states (8 atoms, 225 k-points, 1,600-point k-mesh for the density of states): 37 s on 16 vCPUs (AMD EPYC)."]}}